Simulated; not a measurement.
{"formula": "CrV6Sb3O24", "space_group": "R3", "property": "magnetic ground state among collinear orders", "method": {"name": "r²SCAN+U (U = 1 eV on Cr and 1 eV on V)", "program": "dft", "known_error": "On oxides and halides with a U in our tests, it told rightly whether a magnet has a net moment or is an antiferromagnet in 158 of 184, missed measured ordered moments by 0.3 μB on average, and gave an order to 10 of 11 that really have none. Its competing phases and elements may have used one too. Put on one zero, their energies agreed within 0.13 meV per atom in nine of ten, but about one magnetic run in fifty ended in another state."}, "notes": ["The moments are spins alone, and a site's is that within a sphere whose radius is about 0.4 of its atom's shortest bond.", "A label such as V2 counts that element's sites, in the structure's order.", "The values with spin–orbit coupling rest on a further run, with no atom moved and the spins started along c. All the others leave it out.", "In our tests on oxides, the gap in r²SCAN with a U missed measured ones by 0.5 eV on average, and was about as often too wide as too narrow."], "caution": "Some of these results are doubtful; see the notes after them.", "values": {"magnetic_order": "ferromagnetic", "kind_of_order_is_decided_in_this_method": false, "net_moment_μB_per_formula_unit": 3.0, "magnetisation_T": 0.066, "site_moments_μB": {"Cr": 2.33, "V2": 0.03}, "with_spin_orbit": {"sizes_of_spin_moments_μB": {"Cr": 2.33}, "net_spin_moment_μB_per_formula_unit": 3.0}, "without_it_on_the_same_k_points": {"sizes_of_spin_moments_μB": {"Cr": 2.33}, "net_spin_moment_μB_per_formula_unit": 3.0}, "list_of_orders": [{"order": "spins opposed in 2/3 of the Cr–Cr pairs at 8.87 Å and 2/3 at 9.30 Å", "energy_meV_per_magnetic_atom": -0.2}, {"order": "spins opposed in 2/3 of the Cr–Cr pairs at 8.87 Å and 1/3 at 9.30 Å", "energy_meV_per_magnetic_atom": -0.2}, {"order": "spins opposed in none of the Cr–Cr pairs at 8.87 Å and all at 9.30 Å", "energy_meV_per_magnetic_atom": 0.0}, {"order": "parallel spins", "energy_meV_per_magnetic_atom": 0}]}, "structure": {"cell": {"a": 8.875, "c": 23.284}, "sites": [["Cr", "3a", 0, 0, -0.0045], ["V", "9b", 0.002, 0.2825, 0.1036], ["V", "9b", 0.0074, 0.7197, 0.6029], ["Sb", "3a", 0, 0, 0.2091], ["Sb", "3a", 0, 0, 0.4985], ["Sb", "3a", 0, 0, 0.7133], ["O", "9b", 0.071, 0.8628, 0.2558], ["O", "9b", -0.0154, 0.1692, 0.7629], ["O", "9b", 0.01, 0.1842, 0.0445], ["O", "9b", 0.0792, 0.8711, 0.5476], ["O", "9b", 0.1971, 0.4617, 0.8265], ["O", "9b", 0.1546, 0.6611, 0.6123], ["O", "9b", 0.2073, 0.4588, 0.1169], ["O", "9b", 0.1553, 0.6724, 0.3318]], "relaxed_in": "r²SCAN+U (U = 1 eV on Cr and 1 eV on V)", "starting_structure": "a guess, made by putting other elements into another crystal's structure, and relaxing or resizing it with learned potentials"}, "ground_state": {"method": "r²SCAN+U", "program": "dft", "energy_above_hull_meV_per_atom": 0}, "notes_on_the_results": {"notes": ["By their coarse meshes of k-points, the list's energies can be several meV off.", "The crystal's relaxation moved far from the starting structure.", "The magnetic order is undecided, since the lowest states are too close to rank with confidence. One of them has opposed spins and no net moment, and the values are for another. The spins lie 8.9 Å or more apart and hardly couple, so they would be paramagnetic at all but the lowest temperatures.", "No state is clearly lower than this one, of those found from five collinear starts. The list's distances and energies, per Cr, are from rougher runs with fewer k-points, on the structure relaxed from parallel spins. With the full k-points, and relaxed only where that promised a gain, the best other state lies 0.2 meV per Cr lower. That is so slight that parallel spins are shown by convention. The gap depends on the order: in r²SCAN+U and on the same k-points, another state, with opposed spins and no net moment, has a gap that is 0.06 eV wider. The list leaves out the state without moments, which lies at +3046."]}}